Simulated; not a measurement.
{"formula": "NiB2O4", "space_group": "C2/c", "property": "magnetic ordering temperature, exchange couplings and magnons", "method": {"name": "r²SCAN+U (U = 2.4 eV on Ni) fit to collinear orders' energies, with a classical Monte Carlo", "program": "The DFT code and UppASD 6.0.2", "known_error": "On oxides and fluorides with a U it was mostly too low, and came within a quarter of the measured ordering temperature for 7 of 9 in our first test but only 1 of 11 in a second, where it gave 0.1 to 2 times the measured one, and it was far too high for a ferromagnetic iodide."}, "notes": ["The couplings are from the energies of collinear orders, with the relaxed crystal held. 16 runs were made, in cells of up to 28 atoms. The k-meshes have 40 to 80 points.", "The magnons are from linear spin-wave theory without anisotropy.", "The Curie–Weiss temperature is much rougher than an ordering temperature, and can have the wrong sign where couplings compete.", "A coupling's neighbours are the number of such pairs that an atom of its first site has, on average.", "With the same couplings, quantum spins S would have mean-field and Curie–Weiss temperatures (S + 1)/S times as large as these classical ones.", "With a U the couplings and magnons may still be too strong. Classical spins order too low, which can hide that in the temperature.", "The remaining notes are on the crystal's structure and ground state.", "The measured crystal that matches it was made under high pressure, and may be only metastable at normal pressure.", "In our tests on oxides of divalent Mn or Ni, the gap in r²SCAN with a U was mostly too narrow, by up to 1.8 eV.", "r²SCAN+U can choose the wrong magnetic order, or give one to a crystal that really has none."], "values": {"neel_temperature_K": 17, "mean_field_temperature_K": 26, "curie_weiss_temperature_K": -26, "model_keeps_the_order": true, "magnon_bandwidth_meV": 8.6, "fastest_magnon_speed_km_per_s": 4.8, "slowest_magnon_speed_km_per_s": 0.95, "mean_spins_with_what_they_induce_μB": {"Ni": 2.0}, "chief_couplings": [{"pair": "Ni–Ni", "distance_Å": 2.78, "neighbours": 2, "spins": "parallel", "J_meV": 0.46}, {"pair": "Ni–Ni", "distance_Å": 4.59, "neighbours": 2, "spins": "opposed", "J_meV": 0.03}, {"pair": "Ni–Ni", "distance_Å": 5.39, "neighbours": 4, "spins": "opposed", "J_meV": -1.57}, {"pair": "Ni–Ni", "distance_Å": 5.53, "neighbours": 2, "spins": "parallel", "J_meV": -0.46}, {"pair": "Ni–Ni", "distance_Å": 5.82, "neighbours": 2, "spins": "opposed", "J_meV": -0.27}]}, "structure": {"cell": {"a": 9.259, "b": 5.526, "c": 4.424, "beta": 108.32}, "sites": [["Ni", "4e", 0, 0.1528, 0.25], ["B", "8f", 0.1851, 0.3923, 0.872], ["O", "8f", 0.1372, 0.4096, 0.5299], ["O", "8f", 0.1443, 0.1498, 0.9806]], "relaxed_in": "r²SCAN+U (U = 2.4 eV on Ni)", "starting_structure": "a measured one from the Crystallography Open Database"}, "ground_state": {"method": "r²SCAN+U", "program": "dft", "energy_above_hull_meV_per_atom": 0, "magnetic_order": "antiferromagnetic"}, "notes_on_the_results": {"notes": ["They are fitted to E = −Σ J e·e over pairs of unit vectors, so a positive J favours parallel spins. There are 7 couplings, out to 5.8 Å, which take in those of longer bonds. Of the couplings, 2 are too small to tell from none, and taken as none. The fit misses the energies by 0.03 meV per spin, where those energies span 7.2 meV per spin.", "All of one atom's couplings add up to: Ni +6.78 meV. In such a sum each counts as positive where it favours this order. In the model, parallel spins lie 6.8 meV per spin above this order, with the structure held.", "In the model this order is stable against every small turn, so no spiral, canting or other order lies lower."]}, "run_times": {"this_property": ["r²SCAN+U single point, 5 runs (spin-polarised): from 17 s (14 atoms, 80 k-points) to 44 s (28 atoms, 40 k-points) on 4 vCPUs (Intel Xeon), summing to 2.9 min.", "r²SCAN+U single point, 11 runs (28 atoms, spin-polarised): from 8 s to 30 s (both of those: 40 k-points) on 16 vCPUs, summing to 3.6 min.", "UppASD, classical Heisenberg Monte Carlo temperature scan with the model's ground state and spin waves (4 spins and 24 couplings per cell, supercells of some thousands of spins): 15 s on 16 vCPUs (AMD EPYC).", "Together these used 73 vCPU-minutes."]}}